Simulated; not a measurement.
{"formula": "CsNpI6", "space_group": "R-3m", "property": "orbital make-up of the electronic states", "method": {"name": "r²SCAN+U (U = 1 eV on Np), with Löwdin's projections of the states", "program": "dft", "known_error": "We haven't tested it with a U on an f shell, and without a U another choice of orbitals often changes a share by 10 to 60% of itself, and typically moves a centre by 0.1 eV, or by 0.3 for an early metal's d and 0.7 for a metal's p."}, "notes": ["The DFT code projects the states on free atoms' orbitals, made orthogonal by Löwdin's method, and our own script averages over energy, so counts and shares are approximate.", "A shell's centre is the mean energy of the middle 80% of its filled states, over all its element's atoms, and its marks are the means around their 10% and 90% points. Its count includes its share of the bonds, so a formally empty shell has one too.", "Energies are from the Fermi level, and states are counted down to −12 eV, or −17 for Cs 5p, Np 6d and I 5p. A shell may have gaps between its marks, so its centre is a mean and needn't be a level. Weight in a distant band can pull a mark far out, and the centre too.", "The U lowers the filled states of the shell that it acts on and raises the empty ones, so these figures depend on its size.", "In reality the 5f states of Np are much changed by spin–orbit coupling and by correlation, which are left out, so their figures are only a rough guide.", "Densities of states are of both spins, and are converged to about 5%, except beside narrow peaks and in dips. Those at the Fermi level are averaged over about 0.1 eV, so beside a steep edge they take in its tail.", "The empty d shell of Cs isn't projected on, though those of Ca, Sr and Ba are. So the other atoms' figures take in part of that weight, and can read up to about a fifth higher than they would beside one of those three.", "The rest of the states lies in shells that aren't named, such as most elements' outer s, or in no orbital, as between the atoms. Most metals' empty p shells aren't projected on, so their neighbours' counts and shares take in part of that weight.", "The d shell of Np is wide enough to take in part of the neighbours' states, so its weight in the filled states and at the Fermi level can be too high.", "These states are calculated without spin–orbit coupling, which would split Cs 5p and I 5p.", "The remaining notes are on the crystal's structure and ground state.", "The ground state's moments on neptunium are the spins alone, without the orbital moments that spin–orbit coupling brings. The real moments on neptunium, and their order, may be quite different, or they may vanish.", "r²SCAN+U can choose the wrong magnetic order, or give one to a crystal that really has none."], "caution": "The crystal's structure or ground state is in some doubt; see the notes after the results.", "values": {"filled_shells": {"Cs 5p": {"electrons_per_atom": 6.0, "centre_eV": -7.6, "lower_mark_eV": -7.6, "upper_mark_eV": -7.6}, "Np 6d": {"electrons_per_atom": 2.4, "centre_eV": null, "lower_mark_eV": null, "upper_mark_eV": -1.2}, "Np 5f": {"electrons_per_atom": 3.9, "centre_eV": -1.39, "lower_mark_eV": -1.8, "upper_mark_eV": -0.5}, "I 5p": {"electrons_per_atom": 5.2, "centre_eV": -1.31, "lower_mark_eV": -2.4, "upper_mark_eV": -0.3}}, "states_at_the_fermi_level_per_eV_per_atom": 0.43, "mean_states_per_eV_per_atom_in_ranges_from_the_fermi_level": {"−1.5 to 0 eV": 1.67, "−0.3 to 0 eV": 1.07, "0 to 0.3 eV": 0.36, "0 to 1.5 eV": 0.32}, "shares_at_the_fermi_level_percent": {"I 5p": 94, "Np 5f": 4, "Np 6d": 1, "the rest": 1}, "states_at_the_fermi_level_per_eV_per_atom_of_its_element": {"Np 6d": 0.035, "Np 5f": 0.14, "I 5p": 0.54}}, "structure": {"cell": {"a": 11.175, "c": 10.824}, "sites": [["Cs", "3a", 0, 0, 0], ["Np", "3b", 0, 0, 0.5], ["I", "18h", 0.1243, 0.8757, 0.6632]], "relaxed_in": "r²SCAN+U (U = 1 eV on Np)", "starting_structure": "a calculated one from the Alexandria database"}, "ground_state": {"method": "r²SCAN+U", "program": "dft", "energy_above_hull_meV_per_atom": 113, "magnetic_order": "antiferromagnetic", "kind_of_order_is_decided_in_this_method": false}, "notes_on_the_results": {"notes": ["Part of Np 6d lies far down, among the s bands, which pull its lower mark down to −11.5 eV, and can pull its centre too, which comes out at −3.04 eV, so neither is given as a value.", "Within 1.5 eV of the Fermi level the density of states, per eV and atom and averaged over about 0.1 eV, is highest (2.17) at −0.75 eV. It stays above half of that from −2.48 to −0.18 eV, which reaches beyond those 1.5 eV. Unaveraged, it is under 0.002, as in a gap or a very light band, from about +0.41 to +1.31 eV.", "The remaining notes are on the crystal's structure and ground state.", "The magnetic order is undecided, since the lowest states are too close to rank with confidence.", "In its magnetic order, a distortion strains the crystal by up to 1.5% and shifts atoms by up to 0.07 Å, which is averaged out in the structure that is given.", "The electrons with a U may settle in several states, and this is the lowest that a search found in this cell.", "The crystal comes out as a metal with its U, which suits insulators: a U favours moments, and an order of charges or orbitals that would open a gap can be missed.", "Spin–orbit coupling takes the ground state's density of states at the Fermi level from 0.43 to 0.59 per eV per atom. So large a change may come from a sharp peak, and is then unreliable."]}, "run_times": {"this_property": ["r²SCAN+U single point with density of states (16 atoms, 75 k-points, 405-point k-mesh for the density of states, spin-polarised): 5.9 min on 16 vCPUs (Intel Xeon)."]}}